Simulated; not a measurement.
{"formula": "VRuSb", "space_group": "F-43m", "property": "point defect", "of": {"defect": "Se on Sb's site"}, "method": {"name": "r²SCAN supercell at one k-point, searched from several starting structures in PBEsol, corrected for its size, and set against HSE06's band edges", "program": "VASP 6.6.1, with our DFT code for the band edges and the permittivity, and pydefect 0.10.1 for the correction"}, "notes": ["Charges from +1 to −1 were calculated, in a supercell of 48 atoms whose images lie 10.4 Å apart. There, at one mean-value k-point, away from Γ, VASP relaxed eleven defect structures with PBEsol, and then, with r²SCAN, the best at each charge that the defect held. A relaxation stops, often at its first step in the second functional, once it is predicted to gain under 4 meV more in the first or 8 meV in the second, and that gain is counted. One that runs out of steps may have up to 50 meV left. The size correction (after Kumagai and Oba) uses a static permittivity of 49."], "caution": "Some of these results are doubtful; see the notes after them.", "structure": {"cell": {"a": 6.007}, "sites": [["V", "4a", 0, 0, 0], ["Ru", "4c", 0.25, 0.25, 0.25], ["Sb", "4b", 0.5, 0.5, 0.5]], "relaxed_in": "r²SCAN", "starting_structure": "a calculated one from the Materials Project"}, "values": {"host_band_gap_eV": 1.16, "stable_charges": [1, 0], "further_charges_may_be_stable": true, "transition_levels": [{"charges": "+1/0", "above_valence_band_eV": null, "below_conduction_band_eV": null}], "formation_energy_with_fermi_level_at_valence_band_top_eV": {"+1": 0.86, "0": null, "-1": 3.72}, "formation_energy_with_fermi_level_in_mid_gap_eV": 1.44, "growth_for_these_energies": {"favours_the_defect": "most", "chemical_potentials_from_elements_at_0_K_eV": {"Se": -1.69, "Sb": -0.3}, "in_equilibrium_with": ["the phases into which the crystal would decompose, in its place", "solid RuSb₂ from the Materials Project", "solid V₂Ru from OQMD", "solid V₅Ru₃ from Alexandria", "solid VSe from the Materials Project"]}, "unpaired_electrons": {"+1": 0, "0": 1}}, "ground_state": {"method": "r²SCAN", "program": "our DFT code", "energy_above_hull_meV_per_atom": 14, "magnetic_order": "none"}, "notes_on_the_results": {"notes": ["Aligned by the mean electrostatic potential, HSE06's valence-band top lies 0.28 eV below r²SCAN's, and its conduction-band bottom 0.45 eV above r²SCAN's, whose gap is 0.44 eV with the supercell's settings. These values leave out spin–orbit coupling, which narrows the ground state's gap by 0.03 eV. Unless it is said below, a deep level stays put while those edges move, so its depth changes by that edge's shift.", "It isn't clear whether one of its orbitals shifts with a band edge from r²SCAN to HSE06, which leaves its donor level (between 0.00 and 0.33 eV below the conduction-band bottom) unsettled.", "At a charge of +1, it has 4 Ru at 2.49 Å and 6 V at 2.98 Å, where Sb had 4 Ru at 2.60 Å and 6 V at 3.00 Å. At a charge of 0, with one unpaired electron and 57% of the atoms' spin on two V, it has 4 Ru at 2.50 Å and 6 V at 2.99 Å, where Sb had 4 Ru at 2.60 Å and 6 V at 3.00 Å.", "These energies put the crystal 14 meV per atom above its competing phases of other formulas, which is within the functional's error, so it is taken as level with them, which narrows the chemical potentials' range or fixes them.", "At a charge of 0 the defect can capture a hole from the valence-band top, which frees 0.83 eV. Its luminescence isn't settled, since its level (+1/0) turns on whether one of its orbitals moves with a band edge, which is in doubt, so these numbers are only for information. The atoms then move, by 1.2 amu^½ Å in mass-weighted distance, and give 0.08 eV to phonons, so the emission peaks at 0.76 eV. Of that relaxation, 0.04 eV is the correction for the cell's size, mostly for the ions' polarisation beyond it. The motion and its forces are only those within the cell. They relax too little within the cell for the phonons' energy to be told from noise, but by a classical estimate the band is 0.15 eV wide at half its height at 300 K. As it came, that energy is 29 meV, for a Huang–Rhys factor of 2.7, which is only for information. The two states' parabolas cross 1.8 eV up, which is the classical barrier to capture without light. Any error in HSE06's gap passes into these energies.", "This method has missed carriers that trap themselves on low-spin Co in its oxides, so it may miss one on Ru here, and a level near a band edge may in truth be deeper. At a charge of −1 the extra electrons spread widely from each of the search's usual starting structures that settled in PBEsol, whose conduction band lies too low. So four distorted starting structures were relaxed again at a k-point where that band lies 0.35 eV higher. None gave a settled structure with those electrons localised in the gap. A DX centre isn't ruled out.", "These numbers aren't settled, and are only for information. With the Fermi level at the valence-band top, the formation energy came out at 1.70 eV at a charge of 0. Counted from the valence-band top, the runs put the level (+1/0) at 0.83 eV.", "At a charge of −1, where it isn't stable, the last carriers may be the band's own, which only so small a cell holds near the defect. Only the nearest neighbours are listed, so longer bonds may be left out.", "The remaining notes are on the crystal's structure and ground state.", "In r²SCAN, a gap as narrow as this crystal's is often half the real one, or less."], "on_the_method": {"known_error": "Twenty donors' levels were 0.15 eV from measured ones on average, but the seven deeper than 0.1 eV were 0.4 off and the worst 1.4; formation energies were 0.5 eV off for Schottky and Frenkel pairs, nearly all in halides, and a like calculation of neutral oxygen vacancies was 0.8 eV off."}}, "run_times": {"this_property": ["Our DFT code, r²SCAN single point (3 atoms, 6×6×6 k-mesh): 3 s on 4 vCPUs (AMD EPYC).", "Our DFT code, HSE06 single point with band energies (3 atoms, 7×7×7 k-mesh, bands at 7 k-points): 32 s on 16 vCPUs (AMD EPYC).", "Our DFT code, r²SCAN single point with band energies (3 atoms, 7×7×7 k-mesh, bands at 4 k-points): 3 s on 4 vCPUs (AMD EPYC).", "Our DFT code, r²SCAN DFPT Γ-point phonons, permittivity and Born charges with their ground state (3 atoms, 432 k-points, further k-points of its own for the field's response): 19 s on 4 vCPUs (AMD EPYC).", "pydefect, finite-size charge corrections, 12 runs: 2 s each on 4 vCPUs (AMD EPYC), summing to 24 s.", "Its runs, timed or not, include those on the perfect crystal, and any on an element, but not those behind its hull of competing phases."]}}